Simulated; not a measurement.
{"formula": "Y2CoRuO6", "space_group": "P2_1/c", "property": "a calculation that gave no result", "of": {"calculation": "magnetocrystalline anisotropy", "settings": {"functional": "r2SCAN", "self-consistent": false}}, "method": {"name": "magnetocrystalline anisotropy, for the crystal as relaxed in r²SCAN+U (U = 2.3 eV on Co)", "program": "dft"}, "notes": ["The remaining notes are on the crystal's structure and ground state.", "r²SCAN+U can choose the wrong magnetic order, or give one to a crystal that really has none."], "caution": "The crystal's structure or ground state is in some doubt; see the notes after the results.", "structure": {"cell": {"a": 5.257, "b": 5.765, "c": 9.191, "beta": 124.85}, "sites": [["Y", "4e", 0.2187, 0.0792, 0.7481], ["Co", "2a", 0, 0, 0], ["Ru", "2d", 0.5, 0, 0.5], ["O", "4e", 0.1284, 0.1896, 0.4423], ["O", "4e", 0.2594, 0.6954, 0.438], ["O", "4e", 0.3815, 0.0452, 0.2587]], "relaxed_in": "r²SCAN+U (U = 2.3 eV on Co)", "starting_structure": "a guess, made by putting other elements into another crystal's structure, and relaxing or resizing it with learned potentials"}, "ground_state": {"method": "r²SCAN+U", "program": "dft", "energy_above_hull_meV_per_atom": 9, "magnetic_order": "antiferromagnetic"}, "notes_on_the_results": {"notes": ["The anisotropy is not settled, since the spins' response to spin–orbit coupling comes out unstable. An unstable response may be the method's fault, or the calculated collinear order may be no minimum.", "The remaining notes are on the crystal's structure and ground state.", "The crystal has moments on Ru, which has no U, and in our tests on such compounds the gap in r²SCAN+U was typically a third of HSE06's.", "The ground state leaves out spin–orbit coupling, which is strong on Ru, and can change or remove the moments, and with them the order and any gap."]}, "run_times": {"this_calculation": ["r²SCAN single point with force-theorem magnetic anisotropy, stopped by an error, 3 runs (20 atoms, 80 k-points, spin-polarised): 1.9 to 7.4 min each on 16 vCPUs (AMD EPYC), summing to 14 min."]}}